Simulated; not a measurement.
{"formula": "SrPtSn2Si", "space_group": "I4mm", "property": "Mössbauer parameters", "of": {"nucleus": "119Sn"}, "method": {"name": "r²SCAN", "program": "dft", "known_error": "In our tests its isomer shifts missed 27 measured ones by 0.12 mm/s on average, and its splittings were typically a quarter off, and too large for tin(II)."}, "notes": ["The parameters are for atoms at rest. Velocities are for the γ ray of 23.87 keV. The splitting has the sign of eQVzz, for the excited level's tabulated quadrupole moment Q of −132 mb (Stone, IAEA, INDC(NDS)-0833, 2021).", "The isomer shift is against CaSnO₃ or SnO₂, from the density at the nucleus by a straight line that is fitted to the measured shifts of 27 sites. How well it ranks similar crystals hasn't been tested.", "Spin–orbit coupling is left out, which can move the gradients at and beside Pt and Sn. In our tests it moved some heavy elements' by next to nothing, and Bi's in Bi₂Se₃ by over half.", "The remaining notes are on the crystal's structure and ground state.", "r²SCAN puts grey tin, the reference for Sn, about 0.1 eV per atom too far below white tin, the metal (against the real difference in Mehl et al., arXiv:2010.07168). So a metal's formation energy can be about 0.1 eV too high for each Sn atom, as our fit to measured intermetallics also finds, with a wide scatter. That changes its energy above the hull only where elemental Sn is a competing phase."], "values": {"sites": {"Sn": {"isomer_shift_mm_per_s": 2.11, "quadrupole_splitting_mm_per_s": -1.47, "Vzz_1e21_V_per_m2": 17.3, "asymmetry": 0.39, "Vzz_axis": "at right angles to c"}}}, "structure": {"cell": {"a": 4.674, "c": 10.711}, "sites": [["Sr", "2a", 0, 0, 0], ["Pt", "2a", 0, 0, 0.3702], ["Sn", "4b", 0, 0.5, 0.2431], ["Si", "2a", 0, 0, 0.5867]], "relaxed_in": "r²SCAN", "starting_structure": "a calculated one from the Open Quantum Materials Database"}, "ground_state": {"method": "r²SCAN", "program": "dft", "energy_above_hull_meV_per_atom": 44, "magnetic_order": "none"}, "notes_on_the_results": {"notes": ["By Löwdin's projections, Sn's valence shell holds 1.42 s and 2.60 p electrons, of which the p orbital along the axis of Vzz holds 0.72 electrons, and the two across it 0.94 each on average. These counts move charge from anions to cations, so they compare only between sites with like neighbours, and to about 0.03 electron. In our tests such counts followed large changes of a gradient, but not always those of about 10%. In a few test crystals an s electron was worth about +3.6 mm/s of shift, and a p electron −0.4."]}, "run_times": {"this_property": ["r²SCAN single point with electric field gradients (5 atoms, 3,888 k-points): 13 s on 16 vCPUs (AMD EPYC).", "r²SCAN single point with electric field gradients (5 atoms, 1,600 k-points): 21 s on 4 vCPUs (AMD EPYC).", "r²SCAN single point (5 atoms, 864 k-points): 17 s on 4 vCPUs (AMD EPYC).", "Together these used 6.0 vCPU-minutes."]}}